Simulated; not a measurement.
{"formula": "Mg3P2", "space_group": "Ia-3", "property": "point defect", "of": {"defect": "P vacancy", "site": ["P", "8a", 0, 0, 0]}, "method": {"name": "r²SCAN supercell at one k-point, searched from several starting structures in PBEsol, corrected for its size, and set against HSE06's band edges", "program": "VASP 6.6.1, with our DFT code for the band edges and the permittivity, and pydefect 0.10.1 for the correction", "known_error": "Seven anion vacancies' levels were 0.6 eV from measured ones on average; formation energies were 0.5 eV off for Schottky and Frenkel pairs, nearly all in halides, and a like calculation of neutral oxygen vacancies was 0.8 eV off."}, "notes": ["Charges from +3 to −1 were calculated, in a supercell of 80 atoms whose images lie 12.0 Å apart. There, at one mean-value k-point, away from Γ, VASP relaxed twelve defect structures with PBEsol, and then, with r²SCAN, the best at each charge that the defect held. A relaxation stops, often at its first step in the second functional, once it is predicted to gain under 4 meV more in the first or 8 meV in the second, and that gain is counted. One that runs out of steps may have up to 50 meV left. The size correction (after Kumagai and Oba) uses a static permittivity of 11.0. Of two sites it is on the one that is lowest at a charge of +3, by 0.15 eV in PBEsol. Its other charges were started only there, and on another site its levels may differ.", "Aligned by the mean electrostatic potential, HSE06's valence-band top lies 0.31 eV below r²SCAN's, and its conduction-band bottom 0.03 eV below r²SCAN's, whose gap is 1.97 eV with the supercell's settings. Unless it is said below, a deep level stays put while those edges move, so its depth changes by that edge's shift.", "The remaining notes are on the crystal's structure and ground state.", "The gap in r²SCAN is typically 20 to 30% too narrow, by our tests."], "structure": {"cell": {"a": 12.011}, "sites": [["Mg", "48e", 0.1038, 0.1362, 0.6299], ["P", "8a", 0, 0, 0], ["P", "24d", 0.2737, 0, 0.25]], "relaxed_in": "r²SCAN", "starting_structure": "a measured one from the Crystallography Open Database"}, "values": {"host_band_gap_eV": 2.24, "stable_charges": [3, 2, 1, 0], "transition_levels": [{"charges": "+3/+2", "above_valence_band_eV": 0.46, "below_conduction_band_eV": 1.78}, {"charges": "+2/+1", "above_valence_band_eV": 0.72, "below_conduction_band_eV": 1.52}, {"charges": "+1/0", "above_valence_band_eV": 2.17, "below_conduction_band_eV": 0.08}], "formation_energy_with_fermi_level_at_valence_band_top_eV": {"+3": -1.2, "+2": -0.73, "+1": -0.01, "0": 2.15, "-1": 4.68}, "formation_energy_with_fermi_level_in_mid_gap_eV": 1.11, "growth_for_these_energies": {"favours_the_defect": "most", "chemical_potentials_from_elements_at_0_K_eV": {"P": -2.06}, "in_equilibrium_with": ["elemental Mg"]}, "opposite_growth": {"chemical_potentials_from_elements_at_0_K_eV": {"P": -0.19}, "in_equilibrium_with": ["solid MgP₄ from the Materials Project"], "adds_to_formation_energy_eV": 1.87}, "unpaired_electrons": {"+3": 0, "+2": 1, "+1": 0, "0": 1}, "capture_of_a_carrier": {"charge_before": 2, "captures": "electron", "zero_phonon_line_eV": 1.52, "relaxation_energy_eV": 0.51, "mean_phonon_energy_meV": 26, "huang_rhys_factor": 19.5, "classical_barrier_to_nonradiative_capture_eV": 0.49, "emission_peak_if_radiative_eV": 1.01, "emission_width_at_300_K_eV": 0.4}}, "ground_state": {"method": "r²SCAN", "program": "our DFT code", "energy_above_hull_meV_per_atom": 0, "magnetic_order": "none"}, "notes_on_the_results": {"notes": ["No negative state was found to be stable in the gap (though the crossing (0/−1) lies only 0.28 eV inside the conduction band).", "At a charge of +3, its 6 nearest Mg (at first 2.58 Å away) move about 0.5 Å outwards. At a charge of +2, with one unpaired electron, its 6 nearest Mg (at first 2.58 Å away) move about 0.25 Å outwards. At a charge of +1, its 6 nearest Mg (at first 2.58 Å away) move about 0.05 Å outwards. At a charge of 0, with one unpaired electron, its 6 nearest Mg (at first 2.58 Å away) move about 0.1 Å inwards.", "At a charge of +2 the defect can capture an electron from the conduction-band bottom, which frees 1.52 eV. The atoms then move, by 2.9 amu^½ Å in mass-weighted distance, and give 0.51 eV to phonons, so the emission peaks at 1.01 eV. Of that relaxation, 0.11 eV is the correction for the cell's size, mostly for the ions' polarisation beyond it. The motion and its forces are only those within the cell. By the forces that set off that motion, the phonons' mean energy is 26 meV, and so the Huang–Rhys factor is 19. That makes the band 0.27 eV wide at half its height in the cold, and 0.40 eV at 300 K. The two states' parabolas cross 0.49 eV up, which is the classical barrier to capture without light. Any error in HSE06's gap passes into these energies. Stiff modes rule the phonons' mean energy, so the Huang–Rhys factor is a lower bound. In our tests in GaN, this method's emission peaks were 0.15 to 0.9 eV too low.", "With the Fermi level less than 0.40 eV above the valence-band top its energy is below zero, so it would form until it had pushed the Fermi level back."]}, "run_times": {"this_property": ["Our DFT code, r²SCAN single point (40 atoms, 3×3×3 k-mesh): 14 s on 4 vCPUs (AMD EPYC).", "Our DFT code, HSE06 single point (40 atoms, 3×3×3 k-mesh): 93 s on 32 vCPUs (AMD EPYC).", "Our DFT code, r²SCAN single point with band energies (40 atoms, 3×3×3 k-mesh, bands at 4 k-points): 8 s on 16 vCPUs (AMD EPYC).", "Our DFT code, r²SCAN DFPT Γ-point phonons, permittivity and Born charges with their ground state (40 atoms, 3×3×3 k-mesh, further k-points of its own for the field's response): 2.4 min on 16 vCPUs (AMD EPYC).", "pydefect, finite-size charge corrections, 15 runs: 2 to 3 s each on 4 vCPUs (AMD EPYC), summing to 33 s.", "Its runs, timed or not, include those on the perfect crystal, and any on an element, but not those behind its hull of competing phases."]}}